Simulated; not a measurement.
{"formula": "CaZn2WN4", "space_group": "Pmn2_1", "property": "second-order optical susceptibility", "method": {"name": "r²SCAN perturbation theory to third order, for the electrons at low frequency with the ions held", "program": "The DFT code, with our own scripts for the figures over directions", "known_error": "In our tests on 17 crystals with gaps over 1.5 eV in r²SCAN, a main entry was typically 15% from the one measured with infrared light and at worst 3 times it, in NaNO₂, and small entries were far rougher."}, "notes": ["The response has local fields but no excitons, and keeps r²SCAN's own gap, which is about 2.9 eV on its k-mesh, though a mesh can miss the band edges.", "d is half of χ⁽²⁾, in Voigt's notation with x, y and z along a, b and c. Symmetry, and Kleinman's at low frequency, gives the entries that aren't listed, and all change sign in the inverted crystal.", "A powder's d is Kurtz and Perry's root mean square over orientations, which ignores phase matching. The largest d is a size, without its sign.", "The values leave out spin–orbit coupling.", "The remaining notes are on the crystal's structure and ground state.", "The gap in r²SCAN is typically 20 to 30% too narrow, by our tests."], "values": {"powder_d_pm_per_V": 10.1, "largest_d_with_pump_and_harmonic_polarised_alike_pm_per_V": 13.5, "light_polarised_for_that_d": "at θ = 60° from z and φ = 0° from x", "d_pm_per_V": {"d31": 13.5, "d33": -13.2, "d32": 6.33}, "refractive_indices_for_light_polarised": {"along a": 2.41, "along b": 2.426, "along c": 2.449}, "miller_ratio_pm_per_V": 0.086}, "structure": {"cell": {"a": 7.142, "b": 5.632, "c": 5.36}, "sites": [["Ca", "2a", 0, 0.1861, 0], ["Zn", "4b", 0.2472, 0.3262, 0.4836], ["W", "2a", 0, 0.8096, 0.4788], ["N", "2a", 0, 0.1388, 0.5475], ["N", "2a", 0, 0.7783, 0.1318], ["N", "4b", 0.2107, 0.6621, 0.6099]], "relaxed_in": "r²SCAN", "starting_structure": "a calculated one from the Alexandria database"}, "ground_state": {"method": "r²SCAN", "program": "dft", "energy_above_hull_meV_per_atom": 4, "magnetic_order": "none"}, "notes_on_the_results": {"notes": ["Miller's ratio is the powder's d over the cube of the mean linear susceptibility. The run bounds its own numerical error at 0.12 pm/V in an entry of d."]}, "run_times": {"this_property": ["r²SCAN DFPT Raman tensors and χ⁽²⁾ with their ground state (16 atoms, 3×3×3 k-mesh, 100-point k-mesh for the density and further k-points of its own for the field's response): 78 s on 16 vCPUs (AMD EPYC)."]}}